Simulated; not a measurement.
{"formula": "C14H26Cl4Hg2N2O4P2S2", "space_group": "P-1", "property": "Bader charges", "method": {"name": "r²SCAN+rVV10, with Bader's analysis of the density", "program": "our DFT code", "known_error": "In our tests on over 100 crystals, our DFT code's and VASP's mean charges of an element differed by 0.01 e in the median, and by about 0.3 e at most, in perchlorates, where our DFT code's match a calculation with all the electrons."}, "notes": ["Sites are numbered by element in the order of the structure's list, and are given only where an element's atoms differ by 0.05 e or more.", "A Bader charge is not an oxidation state: in a salt it's usually smaller, and in an alloy it also counts how the atoms share the space.", "Our own script averages the atoms' charges, and gives any maximum of the density on a bond between two like atoms of a non-metal or metalloid to those atoms.", "The values leave out spin–orbit coupling.", "The remaining notes are on the crystal's structure and ground state.", "The gap in r²SCAN+rVV10 is typically 20 to 30% too narrow, by our tests."], "values": {"mean_charges_e": {"N": -1.67, "H": 0.08, "Hg": 0.82, "C": 0.16, "P": 3.33, "O": -1.37, "S": -0.78, "Cl": -0.58}, "charges_of_unlike_sites_e": {"H1": 0.02, "H2": 0.06, "H3": 0.04, "H4": 0.06, "H5": 0.04, "H6": 0.06, "H7": 0.02, "H8": 0.03, "H9": 0.49, "H10": 0.09, "H11": 0.05, "H12": 0.03, "H13": 0.09, "C1": 0.4, "C2": 0.39, "C3": -0.01, "C4": -0.01, "C5": -0.02, "C6": 0.36, "C7": -0.01}, "mean_basin_volumes_Å3": {"N": 14.1, "H": 6.2, "Hg": 22.7, "C": 9.8, "P": 4.4, "O": 14.5, "S": 31.2, "Cl": 31.7}}, "structure": {"cell": {"a": 7.448, "b": 7.387, "c": 12.614, "alpha": 100.97, "beta": 102.84, "gamma": 102.72}, "sites": [["N", "2i", 0.25, 0.3829, 0.2819], ["H", "2i", 0.0484, 0.8662, 0.5379], ["H", "2i", 0.0654, 0.8256, 0.1898], ["H", "2i", 0.0281, 0.9373, 0.7364], ["H", "2i", 0.1578, 0.4834, 0.4782], ["H", "2i", 0.2145, 0.0882, 0.6183], ["H", "2i", 0.2506, 0.7089, 0.2008], ["H", "2i", 0.2038, 0.9936, 0.3971], ["H", "2i", 0.2942, 0.8806, 0.5869], ["H", "2i", 0.3045, 0.3182, 0.222], ["H", "2i", 0.2753, 0.9535, 0.7856], ["H", "2i", 0.3761, 0.0395, 0.3217], ["H", "2i", 0.3833, 0.8697, 0.4036], ["H", "2i", 0.3818, 0.5792, 0.6663], ["Hg", "2i", 0.3784, 0.7015, 0.9734], ["C", "2i", 0.1636, 0.7744, 0.2471], ["C", "2i", 0.1475, 0.8902, 0.7152], ["C", "2i", 0.1774, 0.933, 0.6077], ["C", "2i", 0.2886, 0.9285, 0.3491], ["C", "2i", 0.3073, 0.4906, 0.4867], ["C", "2i", 0.3727, 0.4445, 0.3923], ["C", "2i", 0.4338, 0.5451, 0.5934], ["P", "2i", 0.038, 0.4132, 0.2381], ["O", "2i", 0.0426, 0.6273, 0.2839], ["O", "2i", 0.1033, 0.6812, 0.6997], ["S", "2i", 0.0354, 0.6898, 0.9275], ["Cl", "2i", 0.3982, 0.104, 0.1127], ["Cl", "2i", 0.4203, 0.357, 0.8556]], "relaxed_in": "r²SCAN+rVV10", "starting_structure": "a measured one from the Crystallography Open Database"}, "ground_state": {"method": "r²SCAN+rVV10", "program": "our DFT code", "energy_above_hull_meV_per_atom": 142, "magnetic_order": "none"}, "notes_on_the_results": {"notes": ["The remaining notes are on the crystal's structure and ground state.", "Its volume ends 5% smaller than in the measured structure from which it began. The calculation leaves out thermal and zero-point expansion."]}, "run_times": {"this_property": ["Our DFT code, r²SCAN+rVV10 single point with Bader charges (56 atoms, 75 k-points): 41 s on 16 vCPUs (AMD EPYC)."]}}